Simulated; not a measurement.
{"formula": "PtSnSe", "space_group": "Pca2_1", "property": "point defect", "of": {"defect": "Cl on Se's site"}, "method": {"name": "HSE06 supercell at one k-point, with the atoms held where r²SCAN left them after a search in PBEsol, and corrected for its size", "program": "VASP 6.6.1, with our DFT code for the band gap and the permittivities, and pydefect 0.10.1 for the correction", "known_error": "Twenty donors' levels were 0.13 eV from measured ones on average, but the eight deeper than 0.1 eV were 0.3 off and the worst 1.2."}, "notes": ["Charges from +1 to −1 were calculated, in a supercell of 48 atoms whose images lie 10.9 Å apart. There, at one mean-value k-point, away from Γ, VASP relaxed ten defect structures with PBEsol, and then, with r²SCAN, the best at each charge that the defect held. A relaxation stops, often at its first step in the second functional, once it is predicted to gain under 4 meV more in the first or 8 meV in the second, and that gain is counted. One that runs out of steps may have up to 50 meV left. The size correction (after Kumagai and Oba) uses a static permittivity of 25 to 29 by axis.", "Only the nearest neighbours are listed, so longer bonds may be left out.", "A shallow level's depth isn't the hybrid's own, since the model takes its mass and permittivity from the study in r²SCAN."], "caution": "Some of these results are doubtful; see the notes after them.", "structure": {"cell": {"a": 6.319, "b": 6.335, "c": 6.297}, "sites": [["Pt", "4a", 0.0009, 0.2457, 0], ["Sn", "4a", 0.1207, 0.6276, 0.1201], ["Se", "4a", 0.1223, 0.1286, 0.3783]], "relaxed_in": "r²SCAN", "starting_structure": "a calculated one from the Materials Cloud three-dimensional crystals database, as copied in the data set Massive Atomic Diversity"}, "values": {"host_band_gap_eV": 0.64, "stable_charges": [1, 0], "further_charges_may_be_stable": true, "transition_levels": [{"charges": "+1/0", "above_valence_band_eV": 0.64, "below_conduction_band_eV": 0.0, "kind": "shallow donor"}]}, "ground_state": {"method": "r²SCAN", "program": "our DFT code", "energy_above_hull_meV_per_atom": 0, "magnetic_order": "none"}, "notes_on_the_results": {"notes": ["VASP then ran HSE06 on two of the defect's structures and on the perfect cell, with the atoms held. Those are the states that were stable in r²SCAN or might become so, and the hybrid hasn't tested any other charge. The valence-band top is the perfect cell's highest level, moved by r²SCAN's step from its k-point to the true top, and the gap of 0.6 eV is HSE06's by our DFT code. These values leave out spin–orbit coupling, which hardly changes the ground state's gap.", "As the Fermi level rises through the gap, the defect's charge goes from +1 to 0. (+1/0) is shallow: no deeper state of its electron was found, and a hydrogen-like model with a calculated band mass of 0.18 free-electron masses binds it by under 0.01 eV. No negative state was found to be stable in the gap.", "Counting from the valence-band top, the study from r²SCAN's energies, in the same gap, has (+1/0) shallow, under 0.01 eV from the conduction-band bottom by a hydrogen-like model.", "At a charge of +1, it has 3 Pt at 2.66 to 2.70 Å and 1 Sn at 2.72 Å, where Se had 3 Pt at 2.61 Å and 1 Sn at 2.66 Å.", "In HSE06 some of the charge is in a band at a charge of 0, so that state is left out.", "This method can miss carriers that trap themselves on low-spin Co in its oxides, so it may miss one on Pt here, and a shallow level may in truth be deep. At a charge of −1 the extra electrons spread widely from each of the search's usual starting structures that settled in PBEsol, whose conduction band lies too low. So four distorted starting structures were relaxed again at a k-point where that band lies 0.20 eV higher. None gave a settled structure with those electrons localised in the gap. A DX centre isn't ruled out.", "These further numbers aren't settled. A state at a charge of 0 isn't counted, since some of the charge is in a band. If it is counted, then by HSE06's own states, at +1 and 0, (+1/0) lies 0.25 eV inside the conduction band. The energy of so spread an electron depends on the cell. At its one k-point, the perfect crystal's lowest empty level lies 0.52 eV above the conduction-band bottom, and the electron gains up to 0.13 eV by exchange with itself.", "The remaining notes are on the crystal's structure and ground state.", "In r²SCAN, a gap as narrow as this crystal's is often half the real one, or less."]}, "run_times": {"this_property": ["Our DFT code, r²SCAN single point (12 atoms, 36 k-points): 12 s on 4 vCPUs (AMD EPYC).", "Our DFT code, HSE06 single point with band energies, 2 runs (12 atoms, 54 k-points): 1.8 min (bands at 1 k-point) and 2.9 min (bands at 6 k-points) on 16 vCPUs (AMD EPYC).", "Our DFT code, HSE06 single point (12 atoms, 54 k-points): 75 s on 16 vCPUs (AMD EPYC).", "Our DFT code, r²SCAN single point with band energies (12 atoms, 5×5×5 k-mesh, bands at 4 k-points): 19 s on 4 vCPUs (AMD EPYC).", "Our DFT code, r²SCAN DFPT Γ-point phonons, permittivity and Born charges with their ground state (12 atoms, 150 k-points, 576-point k-mesh for the density and further k-points of its own for the field's response): 5.6 min on 16 vCPUs (AMD EPYC).", "pydefect, finite-size charge corrections, 10 runs: 2 to 3 s each on 4 vCPUs, summing to 24 s.", "Its runs, timed or not, include those on the perfect crystal, and the semilocal search for the defect's structures."]}}